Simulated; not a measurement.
{"step": "Rh(Me-amd)(CO)2* → Rh(CO)2* + Me-amd*", "covered_by": "Me-amd*, 3 in the cell, or 1.9 a nm²", "abbreviations": {"Me-amd": "N,N'-dimethylacetamidinate, C4H9N2"}, "face": "Rh(111)", "about": "Part of a network of reactions for the thermal atomic layer deposition of Rh on itself. The slab was cut from the crystal at rev-vdW-DF2's lattice (a = 3.811 Å), and is 6.6 Å thick, with its lowest 50% of atoms held. In rev-vdW-DF2's tests of this slab with Cl, CO and an adatom, a finer k-mesh than the energies' moved an energy of adsorption by up to 0.01 eV (0.6%), a wider cell (where the site was the same) by 0.04 eV (2.1%), and more held layers by 0.06 eV (3.0%), where the percentages are of those energies' mean size. The clean slab has no moment in rev-vdW-DF2, but r²SCAN+rVV10 has a magnetic state that is 3 meV an atom lower, which isn't used.", "method": "Plane-wave PAW DFT in our DFT code. rev-vdW-DF2 made the structures and vibrations, from starts that learned potentials proposed, and r²SCAN+rVV10, optB88-vdW and RPBE are single points on those structures. optB88-vdW is close kin to rev-vdW-DF2, so their agreement shows little. RPBE has no dispersion, so it binds large fragments too weakly, to the slab and to each other. A star marks what is adsorbed. Energies are electronic, with no zero-point energy unless they say so. PET-MAD ran with D3 dispersion. The slab is Rh100, with its lowest 50 atoms held, in a cell of 1.57 nm² by 25 Å, with a dipole correction. Its k-mesh is 2×2 shifted for structures and 3×3 for energies, which are extrapolated from a Gaussian smearing of 0.2 eV. Each energy had a search for lower electronic states. rev-vdW-DF2's also tested for a magnet, and the other methods have spin only where it found one. In a bond or a structure the slab's atoms are marked (s) and the layer's (l), and z is from the slab's highest atom under the layer alone. Atoms count as bonded within 1.22 times the sum of their covalent radii plus 0.1 Å, and hollows of different stacking aren't told apart. Wavenumbers are with the slab held still, so by the reduced mass the stretch of a bond to one of its atoms is too low, by up to about half where that atom is much the lighter. The layer is held still too, so the stretch of a heavy atom's bond to one of its light atoms can be several times too low. The layer's copies are spectators, and whatever the equation names is added to them. Every structure has that same count, which stay whole on the slab but are arranged anew, and its energy is taken against the layer alone, as its own search arranged it, which needn't be the lowest way. What is added can squeeze the spectators into the rest of a small cell, which can cost more than on a wide face at this coverage. Only a metal atom that is added, bare or in a complex, may bond to spectators, and not if one of its ligands is their like. Any other bond to one counts as another species, and so as another step. Whether such a layer would form, or last at a process's temperature, isn't tested here. Each reactant and product is at its lowest found, in a cell of its own with the whole layer. But Rh(Me-amd)(CO)2* was sought by landing the free molecule, so a lower form may lie behind a barrier. A path may pass through such a form, and the values still count from the given one.", "the_layer_alone_in_rev-vdW-DF2": {"copies_by_their_bonds": {"N to 1 Rh (×2)": 3}}, "search": "The learned potential PET-MAD began 32 scans, tried tops in 160 further arrangements of the spectators, and refined the lowest. DFT tried 3 of its lowest paths, and a lower one may exist. Moves between sites, of the spectators too, are taken to be faster than the step.", "known_errors": ["Against 15 barriers of small molecules on Ru, Rh, Ir and NiAl, derived from measurements (three are those of functionals that match molecular beams, one of them RPBE), the mean absolute error was 0.41 eV (46% of the mean size) in rev-vdW-DF2, 0.50 (55%) in r²SCAN+rVV10, 0.35 (39%) in optB88-vdW and 0.16 (18%) in RPBE. On average rev-vdW-DF2 put the 7 from the gas 0.56 eV (77%) too low, the 5 splittings on the surface 0.29 eV (31%) too low and the 3 recombinations 0.28 eV (22%) too high. In rev-vdW-DF2, 29 differences between them of over 0.2 eV (0.87 on average) were 58% off, and 86% had the right sign. So rev-vdW-DF2 missed our pass mark (0.2 eV and 25%, with differences under 50% off and 85% right in sign). RPBE met it. Trends between faces are barely tested. No measured case had a halogen, a precursor or a large ligand, or was on Mo or a silicide.", "In all 26 whole reactions that were checked against tabulated enthalpies (of metal halides, carbonyls and RuO₄), all four methods put the way from the gaseous precursor to the film too far uphill, by a mean 1.6 to 1.9 eV a molecule (47% to 57% of the mean size). Their spread doesn't show this error, and how it's shared among the steps is unknown.", "That check is of clean faces. Among spectators only two values were checked, water's binding among O on Ru and CO's barrier to burning among O on Rh (with 0.44 of a layer, against the measured 0.5), and the mean absolute error was 0.18 eV (20% of the mean size) in rev-vdW-DF2, 0.33 (37%) in r²SCAN+rVV10, 0.18 (21%) in optB88-vdW and 0.27 (30%) in RPBE. These are too few for a pass.", "A lower arrangement may exist. A fragment that is no step's reactant has seldom had such a start.", "Of 161 random states and tops on covered faces, a search twice as long from another seed found one lower by over 0.1 eV for 29 (18%), by 1.12 eV at most, and only a higher one for 25. It found one for 1 of the 2 that had none.", "In 14 random cases with no spin in the narrower cells, VASP's r²SCAN+rVV10 gave the saddles' heights over their two ends within 0.008 eV of this program's on average (1.0% of their mean size), and 0.04 eV at worst."], "outcome": "The top is a saddle that was converged on DFT's forces, with a negative curvature along its mode. DFT relaxations from its two sides gave the structures before and after it. Those could stop at 0.05 eV/Å, so either may be a shelf and no true minimum. The saddle's mode hardly changes the reacting Rh–N distance, so it's mainly another motion, such as a turn, a slide or an approach to the slab.", "top_above_the_reactants_eV": {"covered": {"rev-vdW-DF2": 0.09, "r²SCAN+rVV10": 0.12, "optB88-vdW": 0.05, "RPBE": 0.02, "range": "0.10 eV, of values near zero (0.07 eV without RPBE)"}, "clean": {"r²SCAN+rVV10": 0.3, "optB88-vdW": 0.26, "RPBE": 0.38}}, "top_above_the_free_molecule_eV": {"covered": {"rev-vdW-DF2": -3.26, "r²SCAN+rVV10": -3.89, "optB88-vdW": -3.38, "RPBE": 0.01, "range": "3.90 eV, 148% of their mean size (0.63 eV without RPBE)", "signs": "too near zero to tell"}, "clean": {"rev-vdW-DF2": -3.29, "r²SCAN+rVV10": -3.93, "optB88-vdW": -3.25, "RPBE": -0.59}}, "rise_of_the_top_from_the_clean_face_eV": {"rev-vdW-DF2": 0.03, "r²SCAN+rVV10": 0.04, "optB88-vdW": -0.13, "RPBE": 0.6, "range": "0.73 eV, 365% of their mean size (0.17 eV without RPBE)", "signs": "differ"}, "entrance": "PET-MAD pressed the molecule through the layer onto the slab and lifted it off in several ways, and DFT relaxed only the highest point of the lowest one or two, with the height of its centre held and springs that keep its bonds from stretching far, which can raise it. A point whose layer then moved by over 0.8 Å is passed over, so the easiest way in may be lower. It lay 6.9 Å from the slab, and at -0.38 eV against the free molecule in rev-vdW-DF2. So no clear barrier over the gas was seen, but the potential may hide one further in. The layer moved by up to 0.3 Å in that relaxation, so a point further in may lie higher.", "rates": {"about": "By transition-state theory, at kT/h over the highest in free energy of the top and the two sides, with no tunnelling, diffusion or count of equivalent paths. Where two fragments meet, a constant is per site, and is to be multiplied by both coverages. The adsorbate's atoms vibrate harmonically on a rigid slab, with imaginary modes and those under 50 cm⁻¹ raised to that, which understates the entropy of what is loosely bound. They leave out the layer's own vibrations and the entropy of its arrangements. The products apart have no energy here, so no rise to them is counted.", "°C": [200, 300, 400], "forward": {"rev-vdW-DF2_zero_point_change_to_the_top_eV": 0.0, "rev-vdW-DF2_prefactor_over_the_top_at_300_°C_per_s": "4.4e+12", "log10_rate_constant_per_s": {"rev-vdW-DF2": [11.6, 11.8, 11.9], "r²SCAN+rVV10": [11.4, 11.6, 11.8], "optB88-vdW": [12.1, 12.2, 12.3], "RPBE": [12.4, 12.5, 12.5], "range": [1.0, 0.9, 0.7], "range_without_RPBE": [0.7, 0.6, 0.5]}}, "from_the_gas": {"about": "Of an ideal gas that is trapped at every collision, and then either leaves or takes this step, on 15 sites a nm². It assumes a free way to where the path begins, which may be a ready hole in the layer, so the real chance may be orders of magnitude lower.", "collisions_per_site_and_s_at_10_Pa": [5200.0, 4700.0, 4300.0], "log10_chance_per_collision_if_the_way_in_is_free": {"rev-vdW-DF2": [0.0, 0.0, 0.0], "r²SCAN+rVV10": [0.0, 0.0, 0.0], "optB88-vdW": [0.0, 0.0, 0.0], "RPBE": [-8.0, -7.9, -7.8], "range": [8.0, 7.9, 7.8], "range_without_RPBE": [0.0, 0.0, 0.0]}}}, "in_rev-vdW-DF2": {"apart": {"Rh(Me-amd)(CO)2*": "Rh to 3 Rh; N to 1 Rh (×2); C to 3 Rh"}, "along_the_path": {"before": {"eV_against_the_top_on_the_structures_mesh": -0.09, "parting_Rh1–N6_Å": 2.27, "bonded": "Rh to 3 Rh; N to 1 Rh (×2); C to 3 Rh"}, "top": {"eV_against_the_top_on_the_structures_mesh": 0.0, "parting_Rh1–N6_Å": 2.32, "bonded": "Rh to 3 Rh; N to 1 Rh (×2); C to 1 Rh"}, "after": {"eV_against_the_top_on_the_structures_mesh": -0.12, "parting_Rh1–N6_Å": 3.42, "bonded": "Rh to 3 Rh; N to 1 Rh (×2); C to 1 Rh"}}, "at_the_top": {"bonds_to_the_slab_Å": {"Rh1–Rh(s)": [2.53, 2.67, 2.95], "N6–Rh(s)": [2.12], "N12–Rh(s)": [2.06], "C19–Rh(s)": [2.02]}, "own_bonds_Å": {"Rh1–N6": 2.32, "C2–N6": 1.48, "N6–C7": 1.38, "C7–C8": 1.51, "C7–N12": 1.32, "N12–C13": 1.46, "Rh1–C17": 1.85, "C17–O18": 1.17, "Rh1–C19": 1.95, "C19–O20": 1.2}, "bader_charge_e": -0.71, "bader_charges_e": {"Rh1": 0.34, "C2": 0.3, "N6": -0.99, "C7": 0.97, "C8": 0.01, "N12": -1.06, "C13": 0.32, "C17": 0.84, "O18": -1.16, "C19": 0.73, "O20": -1.14}, "work_function_eV": {"the_layer_alone": 3.41, "with_it": 3.4}, "wavenumbers_cm-1": "27 44 66 69 73 89 99 113 135 153 170 186 196 221 242 252 268 282 331 337 369 377 432 455 475 491 514 519 606 794 945 995 1008 1063 1075 1089 1111 1120 1289 1345 1360 1380 1397 1404 1412 1417 1438 1448 1500 1657 1872 2860 2883 2914 2947 2952 2954 2964 3008 3078", "to_the_nearest_spectators_Å": ["H3–H(l) 2.13", "O20–H(l) 2.15", "O18–H(l) 2.61"], "structure_Å": "Rh1 0.00 0.00 2.05; C2 1.62 2.46 2.87; H3 2.50 3.12 2.97; H4 0.85 3.00 2.30; H5 1.21 2.23 3.87; N6 1.97 1.23 2.12; C7 2.81 0.34 2.75; C8 3.06 0.53 4.23; H9 3.43 1.54 4.42; H10 2.13 0.40 4.80; H11 3.81 -0.18 4.61; N12 3.37 -0.65 2.08; C13 4.07 -1.70 2.81; H14 5.07 -1.36 3.16; H15 4.25 -2.55 2.13; H16 3.48 -2.06 3.67; C17 -0.37 -0.98 3.58; O18 -0.71 -1.59 4.52; C19 -1.53 1.18 1.80; O20 -2.38 1.57 2.55; Rh(s) 0.72 -0.88 -0.21; Rh(s) -0.70 1.57 0.00; Rh(s) -1.93 -0.80 -0.03; Rh(s) 2.04 1.51 0.03; Rh(s) 3.39 -0.80 0.02; H(l) 4.61 3.24 3.26; H(l) -3.43 3.39 2.99; H(l) -2.15 -3.56 3.62"}}, "notes": ["Rh(Me-amd)(CO)2* is bound differently on the clean face (Rh to 3 Rh; N to 1 Rh; C to 3 Rh; C to 1 Rh), so the two faces' values are of unlike states.", "The two faces' tops are bound in unlike ways, so their difference includes a change of path."], "doubts": ["Some of these results are doubtful; see the notes after them."], "notes_on_the_results": {"doubts": ["Rh(Me-amd)(CO)2* on the clean face has a ligand that touches its Rh only by another atom than the usual C, which is 2.60 Å away.", "On a rigid slab the saddle has no imaginary mode, so its lowest one is left out of the rates."]}, "run_times": ["a search for a fragment's layers with the learned potential PET-MAD (220 atoms): 6,507 s on 16 vCPUs (AMD EPYC).", "anneals by molecular dynamics, and relaxations with a learned potential, and not DFT (145 atoms): 145 s on one shared H100.", "relaxations with a learned potential, and not DFT (145 atoms): 2 s on one shared H100.", "rev-vdW-DF2 relaxation of a slab in our DFT code, 4 runs (145 atoms): 470 to 883 s each on 16 vCPUs (AMD EPYC).", "rev-vdW-DF2 single point on a slab in our DFT code, with a search for lower electronic states, 3 runs (145 to 165 atoms): 60 to 1,216 s each on 16 vCPUs (AMD EPYC).", "a search for a fragment's poses with the learned potential PET-MAD (120 atoms): 2,304 s on 16 vCPUs (AMD EPYC).", "a search for a step's saddles with the learned potential PET-MAD, 2 runs (120 to 165 atoms): 3,266 to 4,566 s each on 16 vCPUs (AMD EPYC, Intel Xeon).", "a search for a fragment's poses among spectators with the learned potential PET-MAD (165 atoms): 1,945 s on 16 vCPUs (AMD EPYC).", "rev-vdW-DF2 search for a saddle and its ends in our DFT code, with the learned potential PET-MAD choosing the steps (165 atoms): 2,943 s on 16 vCPUs (Intel Xeon).", "r²SCAN+rVV10 single point on a slab in our DFT code, with a search for lower electronic states, 2 runs (145 to 165 atoms): 341 to 920 s each on 16 vCPUs (AMD EPYC, Intel Xeon).", "optB88-vdW single point on a slab in our DFT code, with a search for lower electronic states, 2 runs (145 to 165 atoms): 191 to 262 s each on 16 vCPUs (AMD EPYC, Intel Xeon).", "RPBE single point on a slab in our DFT code, with a search for lower electronic states, 2 runs (145 to 165 atoms): 73 to 279 s each on 16 vCPUs (AMD EPYC, Intel Xeon).", "rev-vdW-DF2 force constants of an adsorbate by finite differences in our DFT code, 4 runs (165 atoms): 1,102 to 1,545 s each on 16 vCPUs (AMD EPYC)."]}